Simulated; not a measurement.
{"formula": "Ag2SeF6", "space_group": "C2/m", "property": "electronic permittivity and Born charges", "method": {"name": "HSE06 perturbation theory, with the ions held, on the structure from r²SCAN", "program": "dft", "known_error": "In our tests of HSE06 on 19 crystals without moments, the electronic permittivity was typically 2% from the measured one, and at worst 35% too low."}, "notes": ["The indices and the reflectance, at normal incidence, hold well below the gap and above the vibrations, and the polarisability is by Clausius and Mossotti's relation. A single permittivity is a mean over directions, and the single index and the reflectance follow from the mean electronic permittivity. The principal indices are listed lowest first, and the birefringence is their spread.", "Tensors have x along a and y in the plane of a and b, and a Born tensor is that of the atom at its site's listed position, with a row for each direction of the field. An element's sites are numbered in the structure's order.", "The remaining notes are on the crystal's structure and ground state.", "r²SCAN puts Cu's and Ag's filled d levels too high, so such a compound's gap is typically 1 to 2 eV too narrow, and can close."], "caution": "Some of these results are doubtful; see the notes after them.", "structure": {"cell": {"a": 6.747, "b": 7.323, "c": 5.803, "beta": 113.77}, "sites": [["Ag", "4i", 0.3525, 0, 0.6293], ["Se", "2a", 0, 0, 0], ["F", "4i", 0.2938, 0, 0.0199], ["F", "8j", 0.0867, 0.1786, 0.2724]], "relaxed_in": "r²SCAN", "starting_structure": "a calculated one from the Alexandria database"}, "values": {"electronic_permittivity": 3.03, "refractive_index": 1.74, "principal_refractive_indices": [1.716, 1.728, 1.78], "birefringence": 0.064, "reflectance_below_the_gap": 0.073, "electronic_polarisability_Å3_per_formula_unit": 12.7, "electronic_permittivity_tensor": [[2.99, 0, 0.02], [0, 2.94, 0], [0.02, 0, 3.17]], "born_charges_e": [{"site": "Ag", "mean": 1.45, "tensor": [[1.2, 0, 0.13], [0, 1.53, 0], [0.22, 0, 1.62]]}, {"site": "Se", "mean": 5.12, "tensor": [[5.25, 0, 0.21], [0, 4.49, 0], [0.11, 0, 5.62]]}, {"site": "F1", "mean": -1.32, "tensor": [[-2.85, 0, -0.07], [0, -0.39, 0], [-0.14, 0, -0.73]]}, {"site": "F2", "mean": -1.34, "tensor": [[-0.49, 0.12, -0.08], [0.03, -1.7, -1.15], [-0.07, -1.08, -1.85]]}]}, "ground_state": {"method": "r²SCAN", "program": "dft", "energy_above_hull_meV_per_atom": 56, "magnetic_order": "none"}, "notes_on_the_results": {"notes": ["The structure's stability wasn't tested in HSE06. In r²SCAN a vibration at Γ is imaginary, at 169i cm⁻¹."]}, "run_times": {"this_property": ["HSE06 single point (9 atoms, 3×3×3 k-mesh): 12 s on 16 vCPUs (Intel Xeon).", "HSE06 DFPT permittivity and Born charges with their ground state (9 atoms, 3×3×3 k-mesh, further k-points of its own for the field's response): 32 s on 16 vCPUs (Intel Xeon).", "Together these used 12 vCPU-minutes."]}}